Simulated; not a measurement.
{"formula": "NiRhBi2", "space_group": "P-3m1", "property": "optical response and colour of a metal", "method": {"name": "r²SCAN", "program": "dft", "known_error": "In our tests on 21 metals, its reflectance near 633 nm missed the measured one by 4 percentage points in the median, but by 19 to 28 in copper, TiN and AuAl₂, and in an earlier test by 38 in VN."}, "notes": ["The spectrum is that of independent particles, without local fields or spin–orbit coupling. The free electrons' damping isn't calculated, but taken as 0.1 eV. The transitions between bands are smeared by 0.1 eV, and their lifetimes, which would smooth peaks and dips, are left out.", "A reflectance is a flat surface's at normal incidence, and the colour is that of its mirror reflection in daylight. They and ε are means over polarisations. The film is free-standing and has that mean ε, and the sunlight is AM1.5G. The sphere is far smaller than the wavelength, and a value for a range is a mean over photon energy. The dip is the lowest clear local minimum from 390 to 750 nm, and its place is only rough.", "The lowest plasmon is taken as the first energy at which ε₁ rises through zero with an ε₂ under 2, or under 5 if that zero is sharp. The strongest peak of energy loss can lie far higher. Over 8 eV ε₁ often grazes zero, so the plasmon can be many eV wide, and another zero could have counted. Its energy hasn't been tested against measurement."], "structure": {"cell": {"a": 4.147, "c": 5.416}, "sites": [["Ni", "1a", 0, 0, 0], ["Rh", "1b", 0, 0, 0.5], ["Bi", "2d", "1/3", "2/3", 0.2427]], "relaxed_in": "r²SCAN", "starting_structure": "a calculated one, made by putting other elements into a structure from the Materials Project or the Crystallography Open Database and relaxing it with the learned potential PET-OMat"}, "values": {"unscreened_plasma_energy_of_free_electrons_eV": 6.11, "least_unscreened_plasma_energy_over_polarisations_eV": 5.09, "polarisation_of_plasmon_and_onset": "across c", "lowest_plasmon_eV": 16.02, "interband_onset_eV": null, "reflectance_percent": {"450 nm": 51, "550 nm": 49, "633 nm": 59, "650 nm": 60}, "permittivity_at_633_nm": {"ε1": -6.7, "ε2": 15}, "dip_in_reflectance": {"wavelength_nm": 520, "reflectance_percent": 48}, "interband_ε2": {"0.5 eV": 72, "0.75 eV": 62, "1 eV": 41, "1.25 eV": 26, "1.5 eV": 18, "2 eV": 14, "3 eV": 17, "5 eV": 6.5}, "plasmonic_quality_−ε1/ε2_at_633_nm": 0.45, "colour_CIELAB": {"L*": 77, "a*": 7, "b*": 0, "C*": 7}, "sunlight_absorbed_by_an_opaque_piece_percent": 34, "daylight_through_a_10_nm_film_percent": 31, "width_of_hyperbolic_range_eV": 0.0, "absorption_of_a_small_sphere_in_water_um2_per_um3": {"400 to 700 nm": 16, "700 to 1350 nm": 4.5}, "mean_interband_ε2_from_800_to_2500_nm": 42}, "ground_state": {"method": "r²SCAN", "program": "dft", "energy_above_hull_meV_per_atom": 83, "magnetic_order": "none"}, "notes_on_the_results": {"notes": ["The free electrons' plasma energy is 6.11 eV (6.6 across c and 5.1 along c). The plasmon is given for light polarised across c, where the crystal conducts best. With the transitions between bands, the lowest plasmon lies at 16.02 eV, where that polarisation's ε₁ rises through zero and ε₂, with the free electrons' part, is 0.91.", "Up to 8 eV, the mean ε₂ of the transitions between bands has a local peak of 17 at 2.9 eV. For light polarised across c, the ε₂ of the transitions between bands is already over 1 at 0.3 eV, the lowest energy that is looked at, so no onset is given. A clear window, in which it stays under 1 just above the plasmon, is looked for only where the plasmon lies under 5 eV.", "At 633 nm, by axis, ε is −8.3 + 17i across c and −3.4 + 11i along c. Depending on the polarisation, it reflects 62% across c and 51% along c, a contrast of 11 points.", "The absorption of a small sphere of it in water has no strong, clear peak between 0.5 and 5 eV, but rises to 83 μm² per μm³ by 5 eV. The sphere's plasmon needs ε₁ near −3.5 and a small ε₂.", "From 2.13 eV to 3.27 eV, ε₁ is negative for one polarisation and positive for another, and that is the widest of several such stretches. But to count as hyperbolic it has to be larger in size than ε₂ in both, and no such range is 0.05 eV wide. Within that stretch it comes nearest at 2.26 eV, where ε is −3.8 + 15i across c and 2.8 + 10i along c."]}, "run_times": {"this_property": ["r²SCAN single point with independent-particle optics (4 atoms, 864 k-points, 68 bands, k·p interpolation between the k-points): 30 s on 4 vCPUs (AMD EPYC)."]}}